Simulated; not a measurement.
{"formula": "SrCdInCl5", "space_group": "C2/c", "property": "electric field gradients and quadrupole couplings", "method": {"name": "r²SCAN+rVV10", "program": "dft", "known_error": "In our tests on 74 crystals, 83 quadrupole couplings of various elements lay typically 10% from the measured ones, and within 25% four times in five, though small ones can be far off."}, "notes": ["The gradients are for atoms at rest. Vzz is the tensor's principal value of largest size. A coupling is the size of eQVzz/h, for the isotope's tabulated quadrupole moment Q (Stone, IAEA, INDC(NDS)-0833, 2021). A site's number counts its element's sites in the structure's order.", "Spin–orbit coupling is left out, which can move the gradients at and beside In. In our tests it moved some heavy elements' by next to nothing, and Bi's in Bi₂Se₃ by over half.", "The remaining notes are on the crystal's structure and ground state.", "The gap of a halide in r²SCAN+rVV10 is typically 25 to 35% too narrow, by our tests."], "caution": "Some of these results are doubtful; see the notes after them.", "structure": {"cell": {"a": 8.951, "b": 12.272, "c": 9.841, "beta": 111.04}, "sites": [["Sr", "4a", 0, 0, 0], ["Cd", "4e", 0, 0.3256, 0.25], ["In", "4e", 0, 0.6563, 0.25], ["Cl", "4e", 0, 0.8903, 0.25], ["Cl", "8f", 0.1381, 0.2066, 0.1276], ["Cl", "8f", 0.1789, 0.428, 0.4629]], "relaxed_in": "r²SCAN+rVV10", "starting_structure": "a calculated one from the Alexandria database"}, "values": {"sites": {"Sr": {"Vzz_1e21_V_per_m2": -4.24, "asymmetry": 0.33, "isotope": "87Sr", "quadrupole_coupling_size_MHz": 31.3, "highest_NQR_line_MHz": 5.16}, "Cd": {"Vzz_1e21_V_per_m2": -4.75, "asymmetry": 0.37}, "In": {"Vzz_1e21_V_per_m2": 7.11, "asymmetry": 0.5, "isotope": "115In", "quadrupole_coupling_size_MHz": 133, "highest_NQR_line_MHz": 21.7}, "Cl1": {"Vzz_1e21_V_per_m2": -4.0, "asymmetry": 0.96, "Vzz_axis": "at 79° to its shortest bond (to Sr)", "isotope": "35Cl", "quadrupole_coupling_size_MHz": 7.9, "highest_NQR_line_MHz": 4.52}, "Cl2": {"Vzz_1e21_V_per_m2": 8.87, "asymmetry": 0.27, "Vzz_axis": "towards a neighbouring Cd", "isotope": "35Cl", "quadrupole_coupling_size_MHz": 17.5, "highest_NQR_line_MHz": 8.87}, "Cl3": {"Vzz_1e21_V_per_m2": 9.98, "asymmetry": 0.16, "Vzz_axis": "towards a neighbouring Cd", "isotope": "35Cl", "quadrupole_coupling_size_MHz": 19.7, "highest_NQR_line_MHz": 9.9}}}, "ground_state": {"method": "r²SCAN+rVV10", "program": "dft", "energy_above_hull_meV_per_atom": 102, "magnetic_order": "none"}, "notes_on_the_results": {"notes": ["By Löwdin's projections, Cl1's p orbital along the axis of Vzz holds 1.88 electrons, and the two across it 1.80 each on average; Cl2's p orbital along the axis of Vzz holds 1.79 electrons, and the two across it 1.89 each on average; Cl3's p orbital along the axis of Vzz holds 1.79 electrons, and the two across it 1.90 each on average. These counts move charge from anions to cations, so they compare only between sites with like neighbours, and to about 0.03 electron. In our tests an imbalance of under 0.2 electron followed the gradient poorly.", "Where the asymmetry is near 1, Vzz's sign and axis say little."]}, "run_times": {"this_property": ["r²SCAN+rVV10 single point with electric field gradients (16 atoms, 84 k-points): 17 s on 16 vCPUs (Intel Xeon).", "r²SCAN+rVV10 single point (16 atoms, 84 k-points): 29 s on 16 vCPUs (Intel Xeon).", "Together these used 12 vCPU-minutes."]}}